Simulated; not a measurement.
{"film": "amorphous InGaZnO₄ (cooled at 3 K/ps)", "defect": "none", "method": "Plane-wave PAW DFT in VASP 6.6.1, with the potentials In_d, Ga_d_GW, Zn, O and H, at 450 eV, in a periodic amorphous cell of about 72 metal atoms, made self-consistent at the one k-point (¼, ¼, ¼). Each run begins with a rough one in PBEsol, which in a charged cell gives a BRMIX warning, as it starts from neutral atoms. Every run is a single point at a structure that r²SCAN relaxed in our DFT code, in a cell that a learned potential had quenched. r²SCAN and LAK are meta-GGAs, and HSE06 is a screened hybrid. A shift is a core electron's binding energy, as XPS sees it, less its element's mean in the perfect cell. An initial-state shift has no hole, and is that of the depth of r²SCAN's 1s level, for the metals too. A shift with the hole comes from the cost in total energy of taking an electron from one atom's O 1s, In 3d, Ga 2p or Zn 2p shell and out of the cell, while the valence electrons relax, without spin, and the atoms and the other core electrons are held. That cost less the 1s level's depth is set against its mean over eight O, or two atoms of that metal, drawn at random from the perfect cell, and the difference is added to the initial-state shift. So a cell's drawn atoms of one element have the same mean shift in every method, and the methods' agreement on the metals is partly by construction. The crystals were relaxed in r²SCAN in VASP, and then run likewise. In, Ga and Zn count as bonded to O within 2.65, 2.35 and 2.5 Å, and to H within 2.45, 2.2 and 2.25, and H to O within 1.3.", "film's_making": "The film is modelled by 8 cubic, periodic and stoichiometric cells of 168 atoms, with no surface and no hydrogen of their own. A learned potential cooled each from a melt, at 3 K/ps from 1,900 to 700 K, at no pressure. r²SCAN relaxed the cells to zero pressure, though a cube keeps a shear stress of about 1 GPa, and aged them: it put a vacancy (neutral, and +2) or a proton at each O, or a hydride beside each metal atom, relaxed, undid that and relaxed again, and kept any form that was over 0.04 eV lower with no O–O or metal–metal bond. A wider search can still find lower ones. A sputtered or ALD film isn't made so, and its structure may differ.", "known_errors": "An initial-state shift can have the wrong sign beside a defect: in our first 450 or so defects, r²SCAN's hole added 0.4 to 1.0 eV at a hydroxyl, and took 0.3 to 1.0 eV from a metal with trapped electrons, 0.2 ± 0.1 from a hydride's metal and 0.1 ± 0.2 from an O beside a vacancy. Beside a charged defect that was alone, with no free carriers, the shifts would be roughly 0.2 eV higher for each positive charge and lower for each negative one, which can be 100% of them, and that isn't added. The few drawn atoms leave the zero of the shifts with a hole unsure by about 0.04 eV, or 8% of a shift of 0.5 eV. In five defects' cells, a cutoff of 600 eV or four k-points moved r²SCAN's shifts by at most 0.01 eV, or 2% of their mean size. Between gases, such shifts were within about 5% of those of PySCF with all electrons, though each metal had only two or three gases. No larger cell was tried, and no second code has repeated a film.", "lab_check": "Against hydroxyls' measured O 1s shifts in eight crystalline hydroxides and oxyhydroxides, r²SCAN's were 14% (0.16 eV) off on average, mostly too small, which passes our bar of 25%. LAK's and HSE06's were 12% off. In amorphous InGaZnO₄, ZnGa₂O₄ and ZnAl₂O₄, seven separations of O 1s from a metal's line, less the same in that metal's own oxide, were 92% (0.23 eV) off in r²SCAN, which misses that bar, though the sources themselves scatter by 0.1 to 0.3 eV. The shifts of metal–metal bonds in GaSe and InSe had the right sign and were 33% too small, but are too few for a test. No shift at a vacancy or a hydride was checked.", "series": "XPS shifts: perfect cells of amorphous InGaZnO₄ (cooled at 3 K/ps)", "cell": {"name": "cell 1", "atoms": "In24 Ga24 Zn24 O96", "side_Å": 12.86, "film's_density_g/cm³": 5.88}, "atoms": [{"line": "In 3d of atom 19", "neighbours": "O at 2.04, 2.09, 2.11, 2.18 and 2.27 Å; nearest metal Ga at 2.84 Å", "initial-state_shift_in_r²SCAN_eV": 0.19, "shift_with_the_hole_eV": {"r²SCAN": 0.2, "LAK": 0.21, "HSE06": 0.19}}, {"line": "In 3d of atom 22", "neighbours": "O at 2.08, 2.08, 2.10, 2.17 and 2.24 Å; nearest metal Zn at 2.89 Å", "initial-state_shift_in_r²SCAN_eV": 0.24, "shift_with_the_hole_eV": {"r²SCAN": 0.23, "LAK": 0.23, "HSE06": 0.24}}, {"line": "Ga 2p of atom 32", "neighbours": "O at 1.88, 1.89, 1.92, 1.98 and 2.08 Å; nearest metal Zn at 2.87 Å", "initial-state_shift_in_r²SCAN_eV": 0.04, "shift_with_the_hole_eV": {"r²SCAN": 0.03, "LAK": 0.04, "HSE06": 0.03}}, {"line": "Ga 2p of atom 37", "neighbours": "O at 1.81, 1.83, 1.87 and 1.88 Å; nearest metal Zn at 3.01 Å", "initial-state_shift_in_r²SCAN_eV": -0.3, "shift_with_the_hole_eV": {"r²SCAN": -0.29, "LAK": -0.3, "HSE06": -0.29}}, {"line": "Zn 2p of atom 52", "neighbours": "O at 1.93, 1.97, 2.07 and 2.13 Å; nearest metal Ga at 2.91 Å", "initial-state_shift_in_r²SCAN_eV": 0.37, "shift_with_the_hole_eV": {"r²SCAN": 0.33, "LAK": 0.33, "HSE06": 0.35}}, {"line": "Zn 2p of atom 54", "neighbours": "O at 2.00, 2.01, 2.07, 2.11 and 2.12 Å; nearest metal Zn at 3.08 Å", "initial-state_shift_in_r²SCAN_eV": -0.16, "shift_with_the_hole_eV": {"r²SCAN": -0.12, "LAK": -0.12, "HSE06": -0.14}}, {"line": "O 1s of atom 81", "neighbours_(and_how_many_O_each_metal_has)": "Ga at 1.83 Å (5 O), In at 2.11 Å (5 O), In at 2.20 Å (6 O)", "initial-state_shift_in_r²SCAN_eV": -0.86, "shift_with_the_hole_eV": {"r²SCAN": -0.83, "LAK": -0.82, "HSE06": -0.84}}, {"line": "O 1s of atom 85", "neighbours_(and_how_many_O_each_metal_has)": "Ga at 1.83 Å (4 O), Zn at 1.92 Å (4 O), Zn at 1.93 Å (4 O)", "initial-state_shift_in_r²SCAN_eV": -0.27, "shift_with_the_hole_eV": {"r²SCAN": -0.18, "LAK": -0.19, "HSE06": -0.2}}, {"line": "O 1s of atom 87", "neighbours_(and_how_many_O_each_metal_has)": "Ga at 1.88 Å (5 O), Zn at 1.96 Å (4 O), Zn at 2.02 Å (4 O), In at 2.23 Å (6 O)", "initial-state_shift_in_r²SCAN_eV": 0.45, "shift_with_the_hole_eV": {"r²SCAN": 0.47, "LAK": 0.47, "HSE06": 0.48}}, {"line": "O 1s of atom 92", "neighbours_(and_how_many_O_each_metal_has)": "Ga at 1.95 Å (5 O), Zn at 2.00 Å (5 O), In at 2.15 Å (5 O), In at 2.37 Å (6 O)", "initial-state_shift_in_r²SCAN_eV": -0.14, "shift_with_the_hole_eV": {"r²SCAN": -0.28, "LAK": -0.29, "HSE06": -0.27}}, {"line": "O 1s of atom 97", "neighbours_(and_how_many_O_each_metal_has)": "Zn at 1.86 Å (4 O), In at 2.06 Å (6 O), In at 2.09 Å (6 O)", "initial-state_shift_in_r²SCAN_eV": -0.49, "shift_with_the_hole_eV": {"r²SCAN": -0.57, "LAK": -0.57, "HSE06": -0.59}}, {"line": "O 1s of atom 140", "neighbours_(and_how_many_O_each_metal_has)": "Ga at 1.80 Å (4 O), Zn at 1.94 Å (4 O), Zn at 1.95 Å (4 O)", "initial-state_shift_in_r²SCAN_eV": -0.43, "shift_with_the_hole_eV": {"r²SCAN": -0.33, "LAK": -0.34, "HSE06": -0.34}}, {"line": "O 1s of atom 161", "neighbours_(and_how_many_O_each_metal_has)": "Zn at 1.98 Å (4 O), In at 2.13 Å (6 O), Ga at 2.18 Å (5 O), In at 2.20 Å (6 O)", "initial-state_shift_in_r²SCAN_eV": -0.17, "shift_with_the_hole_eV": {"r²SCAN": -0.33, "LAK": -0.33, "HSE06": -0.32}}, {"line": "O 1s of atom 164", "neighbours_(and_how_many_O_each_metal_has)": "Ga at 1.85 Å (4 O), Ga at 1.88 Å (5 O), Zn at 1.94 Å (4 O)", "initial-state_shift_in_r²SCAN_eV": 0.39, "shift_with_the_hole_eV": {"r²SCAN": 0.53, "LAK": 0.56, "HSE06": 0.56}}], "initial-state_shifts_of_all_its_atoms_in_r²SCAN_eV": {"In": {"atoms": 24, "standard_deviation": 0.36, "least": -0.51, "most": 0.67, "mean_by_neighbours,_where_three_or_more_have_them": {"the 11 with 5 O": 0.09, "the 12 with 6 O": -0.14}}, "Ga": {"atoms": 24, "standard_deviation": 0.16, "least": -0.33, "most": 0.32, "mean_by_neighbours,_where_three_or_more_have_them": {"the 15 with 4 O": -0.05, "the 9 with 5 O": 0.08}}, "Zn": {"atoms": 24, "standard_deviation": 0.24, "least": -0.59, "most": 0.37, "mean_by_neighbours,_where_three_or_more_have_them": {"the 18 with 4 O": 0.05, "the 6 with 5 O": -0.16}}, "O": {"atoms": 96, "standard_deviation": 0.35, "least": -0.92, "most": 0.87, "mean_by_neighbours,_where_three_or_more_have_them": {"the 5 with Ga2Zn": 0.14, "the 4 with Ga3": 0.09, "the 3 with GaZn2": -0.33, "the 3 with GaZn3": 0.18, "the 8 with In2Ga": -0.24, "the 4 with In2Ga2": 0.32, "the 7 with In2GaZn": -0.08, "the 6 with In2Zn": -0.38, "the 3 with In2Zn2": 0.09, "the 5 with In3Ga": 0.24, "the 3 with In3Zn": 0.12, "the 6 with InGa2": 0.08, "the 6 with InGa2Zn": 0.09, "the 10 with InGaZn": -0.11, "the 13 with InGaZn2": 0.26, "the 4 with InZn3": -0.13}}}, "mean_binding_energy_of_O_1s_less_a_metal_line's,_less_the_same_in_its_crystalline_oxide_eV": {"In 3d, against In₂O₃": {"r²SCAN": 0.16, "LAK": 0.15, "HSE06": 0.09}, "Ga 2p, against β-Ga₂O₃": {"r²SCAN": -0.28, "LAK": -0.29, "HSE06": -0.28}, "Zn 2p, against ZnO": {"r²SCAN": -0.34, "LAK": -0.34, "HSE06": -0.33}}, "mean_seconds_for_one_hole_on_16_vCPUs,_with_the_last_two_starting_from_r²SCAN's_orbitals": {"the start in PBEsol": 266, "r²SCAN": 423, "LAK": 460, "HSE06": 2627}, "run_times": ["r²SCAN ground state, with core levels and field gradients, in VASP (168 atoms): 471 s on 16 vCPUs (Intel Xeon).", "single points with a core hole in r²SCAN, then LAK, then HSE06, in VASP, 14 runs (168 atoms): 2,930 to 4,934 s each on 16 vCPUs (AMD EPYC, Intel Xeon).", "LAK ground state, with core levels and field gradients, in VASP (168 atoms): 669 s on 16 vCPUs (Intel Xeon).", "HSE06 ground state, with core levels and field gradients, in VASP (168 atoms): 2,836 s on 16 vCPUs (Intel Xeon)."]}